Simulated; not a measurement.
{"formula": "Ba3InS4Cl", "space_group": "I4/mcm", "property": "electric field gradients and quadrupole couplings", "method": {"name": "r²SCAN+rVV10", "program": "dft", "known_error": "In our tests on 74 crystals, 83 quadrupole couplings of various elements lay typically 10% from the measured ones, and within 25% four times in five, though small ones can be far off."}, "notes": ["The gradients are for atoms at rest. Vzz is the tensor's principal value of largest size. A coupling is the size of eQVzz/h, for the isotope's tabulated quadrupole moment Q (Stone, IAEA, INDC(NDS)-0833, 2021). A site's number counts its element's sites in the structure's order.", "Spin–orbit coupling is left out, which can move the gradients at and beside In. In our tests it moved some heavy elements' by next to nothing, and Bi's in Bi₂Se₃ by over half.", "The remaining notes are on the crystal's structure and ground state.", "The gap in r²SCAN+rVV10 is typically 20 to 30% too narrow, by our tests."], "values": {"sites": {"Ba1": {"Vzz_1e21_V_per_m2": 3.67, "asymmetry": 0.0, "isotope": "137Ba", "quadrupole_coupling_size_MHz": 21.0, "highest_NQR_line_MHz": 10.5}, "Ba2": {"Vzz_1e21_V_per_m2": 4.3, "asymmetry": 0.04, "isotope": "137Ba", "quadrupole_coupling_size_MHz": 24.6, "highest_NQR_line_MHz": 12.3}, "In": {"Vzz_1e21_V_per_m2": -4.53, "asymmetry": 0.0, "isotope": "115In", "quadrupole_coupling_size_MHz": 84.6, "highest_NQR_line_MHz": 14.1}, "S": {"Vzz_1e21_V_per_m2": 7.37, "asymmetry": 0.14, "isotope": "33S", "quadrupole_coupling_size_MHz": 12.4, "highest_NQR_line_MHz": 6.2}, "Cl": {"Vzz_1e21_V_per_m2": -0.116, "asymmetry": 0.0, "Vzz_axis": "along c", "isotope": "35Cl", "quadrupole_coupling_size_MHz": 0.229, "highest_NQR_line_MHz": 0.115}}}, "structure": {"cell": {"a": 8.335, "c": 14.435}, "sites": [["Ba", "4a", 0, 0, 0.25], ["Ba", "8h", 0.1533, 0.6533, 0], ["In", "4b", 0, 0.5, 0.25], ["S", "16l", 0.1597, 0.6597, 0.3574], ["Cl", "4c", 0, 0, 0]], "relaxed_in": "r²SCAN+rVV10", "starting_structure": "a measured one from the Crystallography Open Database"}, "ground_state": {"method": "r²SCAN+rVV10", "program": "dft", "energy_above_hull_meV_per_atom": 0, "magnetic_order": "none"}, "notes_on_the_results": {"notes": ["By Löwdin's projections, Cl's p orbital along the axis of Vzz holds 1.84 electrons, and the two across it 1.81 each on average. These counts move charge from anions to cations, so they compare only between sites with like neighbours, and to about 0.03 electron. In our tests an imbalance of under 0.2 electron followed the gradient poorly."]}, "run_times": {"this_property": ["r²SCAN+rVV10 single point with electric field gradients (18 atoms, 75 k-points): 20 s on 4 vCPUs (AMD EPYC).", "r²SCAN+rVV10 single point (18 atoms, 75 k-points): 26 s on 4 vCPUs (AMD EPYC).", "Together these used 3.1 vCPU-minutes."]}}